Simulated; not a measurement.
{"formula": "Ca3LaS4", "space_group": "Cmmm", "property": "plasma frequency and Fermi velocity", "method": {"name": "r²SCAN", "program": "The DFT code and BoltzTraP2 26.3.1", "known_error": "In our tests on 28 metals, its plasma frequencies missed the measured ones by 13% in the median and were mostly too high, most of all in the magnets Fe and FeSn, at 1.7 and 2.6 times the measured."}, "notes": ["BoltzTraP2 interpolated the bands from 472 irreducible k-points. The sums over the Fermi surface are at 300 K, without spin–orbit coupling. The plasma frequency is Drude's, unscreened. All electrons are taken to have one mean free path λ, which isn't calculated. Correlations that make electrons heavier are left out."], "structure": {"cell": {"a": 8.144, "b": 11.491, "c": 4.053}, "sites": [["Ca", "2a", 0, 0, 0], ["Ca", "4f", 0.25, 0.25, 0.5], ["La", "2b", 0.5, 0, 0], ["S", "4h", 0.2427, 0, 0.5], ["S", "4i", 0, 0.2473, 0]], "relaxed_in": "r²SCAN", "starting_structure": "a calculated one from the Alexandria database"}, "values": {"plasma_frequency_eV": 3.32, "rms_fermi_velocity_1e5_m_per_s": 6.39, "resistivity_times_mean_free_path_1e-16_ohm_m2": 28.6, "lowest_plasma_frequency_eV": 3.06, "highest_plasma_frequency_eV": 3.54, "resistivity_times_mean_free_path_along_best_axis_1e-16_ohm_m2": 25.9, "resistivity_times_mean_free_path_along_worst_axis_1e-16_ohm_m2": 34.1}, "ground_state": {"method": "r²SCAN", "program": "dft", "energy_above_hull_meV_per_atom": 48, "magnetic_order": "none"}, "notes_on_the_results": {"notes": ["The plasma frequency is 3.54 eV along c, 3.35 along a and 3.06 along b, with a root mean square of 3.32. On their own k-mesh, these sums have 0.25 states per eV and atom at the Fermi level.", "The resistivity times λ is 25.9 × 10⁻¹⁶ Ω m² along c, 27.0 along a and 34.1 along b, with a harmonic mean of 28.6."]}, "run_times": {"this_property": ["r²SCAN single point with band energies (8 atoms, 240 k-points, bands at 74 k-points): 20 s on 4 vCPUs (AMD EPYC).", "r²SCAN single point with band energies, 4 runs (8 atoms, 240 k-points): from 10 s (bands at 185 k-points) to 11 s (bands at 472 k-points) on 16 vCPUs (AMD EPYC), summing to 41 s.", "BoltzTraP2, band interpolation and Boltzmann transport, 3 runs (8 atoms, 3 bands): from 3 s (74 irreducible k-points) to 4 s (472 irreducible k-points) on 4 vCPUs (AMD EPYC), summing to 11 s.", "Together these used 13 vCPU-minutes."]}}